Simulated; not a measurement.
{"formula": "FeCo4Ni4", "space_group": "I4/mmm", "property": "orbital make-up of the electronic states", "method": {"name": "r²SCAN, with Löwdin's projections of the states", "program": "our DFT code", "known_error": "In our tests on 61 crystals, our DFT code and VASP agreed within 0.05 eV on a centre and 1 point on a share nine times in ten, but another choice of orbitals often changes a share by 10 to 60% of itself, and typically moves a centre by 0.1 eV, or by 0.3 for an early metal's d and 0.7 for a metal's p."}, "notes": ["Our DFT code projects the states on free atoms' orbitals, made orthogonal by Löwdin's method, and our own script averages over energy, so counts and shares are approximate.", "A shell's centre is the mean energy of the middle 80% of its filled states, over all its element's atoms, and its marks are the means around their 10% and 90% points. Its count includes its share of the bonds, so a formally empty shell has one too.", "Energies are from the Fermi level, and states are counted down to −12 eV. A shell may have gaps between its marks, so its centre is a mean and needn't be a level. Weight in a distant band can pull a mark far out, and the centre too.", "Densities of states are of both spins, and are converged to about 5%, except beside narrow peaks and in dips. Those at the Fermi level are averaged over about 0.1 eV, so beside a steep edge they take in its tail.", "The rest of the states lies in shells that aren't named, such as most elements' outer s, or in no orbital, as between the atoms. Most metals' empty p shells aren't projected on, so their neighbours' counts and shares take in part of that weight.", "The remaining notes are on the crystal's structure and ground state.", "r²SCAN puts the magnetic metals Cr, Fe and Co too low in energy beside many of their compounds, so one that has been made can seem unstable, most of all where that element is among its competing phases.", "r²SCAN can give a metal moments that are too large, or that the real one lacks, and can choose the wrong order."], "values": {"filled_shells": {"Fe 3d": {"electrons_per_atom": 6.7, "centre_eV": -3.22, "lower_mark_eV": -5.3, "upper_mark_eV": -1.1}, "Co 3d": {"electrons_per_atom": 7.7, "centre_eV": -2.86, "lower_mark_eV": -4.9, "upper_mark_eV": -0.9}, "Ni 3d": {"electrons_per_atom": 8.8, "centre_eV": -2.3, "lower_mark_eV": -4.3, "upper_mark_eV": -0.8}}, "states_at_the_fermi_level_per_eV_per_atom": 0.96, "mean_states_per_eV_per_atom_in_ranges_from_the_fermi_level": {"−1.5 to 0 eV": 1.48, "−0.3 to 0 eV": 1.06, "0 to 0.3 eV": 0.88, "0 to 1.5 eV": 0.93}, "shares_at_the_fermi_level_percent": {"Co 3d": 42, "Ni 3d": 42, "Fe 3d": 6, "the rest": 9}, "states_at_the_fermi_level_per_eV_per_atom_of_its_element": {"Fe 3d": 0.56, "Co 3d": 0.92, "Ni 3d": 0.91}}, "structure": {"cell": {"a": 7.382, "c": 3.543}, "sites": [["Fe", "2a", 0, 0, 0], ["Co", "8h", 0.3311, 0.3311, 0], ["Ni", "8i", 0.3342, 0, 0]], "relaxed_in": "r²SCAN", "starting_structure": "a calculated one from the Alexandria database"}, "ground_state": {"method": "r²SCAN", "program": "our DFT code", "energy_above_hull_meV_per_atom": 51, "magnetic_order": "ferromagnetic"}, "notes_on_the_results": {"notes": ["Within 1.5 eV of the Fermi level the density of states, per eV and atom and averaged over about 0.1 eV, is highest (3.02) at −1.35 eV. Within 1.5 eV of the Fermi level it is lowest (0.66) at +0.50 eV."]}, "run_times": {"this_property": ["Our DFT code, r²SCAN single point with density of states (9 atoms, 11×11×11 k-mesh, 21×21×21 k-mesh for the density of states, spin-polarised): 73 s on 16 vCPUs (AMD EPYC)."]}}